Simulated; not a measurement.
{"formula": "FeRuO4", "space_group": "P2_1/c", "property": "infrared spectrum", "method": {"name": "r²SCAN+U (U = 2.5 eV on Fe), from the harmonic vibrations at Γ and the Born charges, with those charges from Berry phases, and with the electronic permittivity in HSE06", "program": "dft", "known_error": "In our tests of r²SCAN on 200 measured infrared and Raman lines of 41 crystals, half of the frequencies were within 1.6% and nine in ten within 7%, soft ones worst, but no intensity was compared with a measurement; none of those tests was on a magnet."}, "notes": ["In our tests HSE06's electronic permittivity was 5% below the measured one in MnO, and 7 to 25% below PBEsol+U's in four oxides.", "By symmetry, the optical modes are 6Ag + 6Bg, seen in Raman spectra alone; and 11Au + 10Bu, seen in infrared spectra alone.", "Only a few kinds of bond are examined in naming a mode's motion, so it may also stretch others.", "The lines are at their harmonic, transverse frequencies. Stability away from Γ wasn't calculated. Intensities are areas, averaged over directions and for a mole of the formula as it's written. A relative one has the largest as 100, and is null where symmetry forbids the line. Brackets give the direction of the field that is absorbed. Only the main shares of the kinetic energy are given.", "The remaining notes are on the crystal's structure and ground state.", "r²SCAN+U can choose the wrong magnetic order, or give one to a crystal that really has none."], "caution": "Some of these results are doubtful; see the notes after them.", "values": {"infrared_active_lines": 21, "strongest_line_cm-1": 546, "its_intensity_km_per_mol": 2673, "total_intensity_km_per_mol": 13347, "highest_polar_longitudinal_frequency_cm-1": 781, "lines": [{"frequency_cm-1": 124, "symmetry": "Au (∥ b)", "relative_intensity": 2, "raman_active": false, "kinetic_energy": "Fe 59%, Ru 38%"}, {"frequency_cm-1": 126, "symmetry": "Bu (⊥ b)", "relative_intensity": 6, "raman_active": false, "kinetic_energy": "Fe 65%, Ru 32%"}, {"frequency_cm-1": 126, "symmetry": "Ag", "relative_intensity": null, "raman_active": true, "kinetic_energy": "O 100%"}, {"frequency_cm-1": 156, "symmetry": "Au (∥ b)", "relative_intensity": 0, "raman_active": false, "kinetic_energy": "Ru 52%, Fe 45%"}, {"frequency_cm-1": 157, "symmetry": "Bu (⊥ b)", "relative_intensity": 10, "raman_active": false, "kinetic_energy": "Fe 59%, Ru 32%"}, {"frequency_cm-1": 178, "symmetry": "Au (∥ b)", "relative_intensity": 0, "raman_active": false, "kinetic_energy": "Fe 70%, Ru 24%"}, {"frequency_cm-1": 256, "symmetry": "Au (∥ b)", "relative_intensity": 3, "raman_active": false, "kinetic_energy": "O 71%, Fe 21%"}, {"frequency_cm-1": 263, "symmetry": "Bu (⊥ b)", "relative_intensity": 22, "raman_active": false, "kinetic_energy": "O 82%"}, {"frequency_cm-1": 281, "symmetry": "Bu (⊥ b)", "relative_intensity": 58, "raman_active": false, "kinetic_energy": "Fe 39%, O 31%, Ru 30%", "motion": "stretches Fe–O"}, {"frequency_cm-1": 283, "symmetry": "Ag", "relative_intensity": null, "raman_active": true, "kinetic_energy": "O 100%"}, {"frequency_cm-1": 283, "symmetry": "Bg", "relative_intensity": null, "raman_active": true, "kinetic_energy": "O 100%"}, {"frequency_cm-1": 285, "symmetry": "Au (∥ b)", "relative_intensity": 54, "raman_active": false, "kinetic_energy": "O 57%, Fe 22%, Ru 21%"}, {"frequency_cm-1": 324, "symmetry": "Bu (⊥ b)", "relative_intensity": 41, "raman_active": false, "kinetic_energy": "Fe 44%, Ru 38%, O 18%"}, {"frequency_cm-1": 325, "symmetry": "Au (∥ b)", "relative_intensity": 3, "raman_active": false, "kinetic_energy": "O 58%, Ru 28%"}, {"frequency_cm-1": 345, "symmetry": "Bu (⊥ b)", "relative_intensity": 31, "raman_active": false, "kinetic_energy": "O 83%"}, {"frequency_cm-1": 359, "symmetry": "Au (∥ b)", "relative_intensity": 0, "raman_active": false, "kinetic_energy": "Ru 57%, Fe 29%"}, {"frequency_cm-1": 395, "symmetry": "Bu (⊥ b)", "relative_intensity": 34, "raman_active": false, "kinetic_energy": "O 52%, Ru 30%, Fe 18%", "motion": "stretches Fe–O and Ru–O"}, {"frequency_cm-1": 401, "symmetry": "Ag", "relative_intensity": null, "raman_active": true, "kinetic_energy": "O 100%", "motion": "stretches Fe–O"}, {"frequency_cm-1": 402, "symmetry": "Bg", "relative_intensity": null, "raman_active": true, "kinetic_energy": "O 100%"}, {"frequency_cm-1": 408, "symmetry": "Bg", "relative_intensity": null, "raman_active": true, "kinetic_energy": "O 100%", "motion": "stretches Fe–O"}, {"frequency_cm-1": 484, "symmetry": "Au (∥ b)", "relative_intensity": 3, "raman_active": false, "kinetic_energy": "O 92%", "motion": "stretches Fe–O"}, {"frequency_cm-1": 485, "symmetry": "Au (∥ b)", "relative_intensity": 9, "raman_active": false, "kinetic_energy": "O 89%", "motion": "stretches Fe–O"}, {"frequency_cm-1": 490, "symmetry": "Bu (⊥ b)", "relative_intensity": 14, "raman_active": false, "kinetic_energy": "O 82%, Ru 16%"}, {"frequency_cm-1": 496, "symmetry": "Ag", "relative_intensity": null, "raman_active": true, "kinetic_energy": "O 100%", "motion": "stretches Fe–O"}, {"frequency_cm-1": 544, "symmetry": "Bg", "relative_intensity": null, "raman_active": true, "kinetic_energy": "O 100%", "motion": "stretches Ru–O and Fe–O"}, {"frequency_cm-1": 546, "symmetry": "Bu (⊥ b)", "relative_intensity": 100, "raman_active": false, "kinetic_energy": "O 88%", "motion": "stretches Ru–O"}, {"frequency_cm-1": 559, "symmetry": "Au (∥ b)", "relative_intensity": 86, "raman_active": false, "kinetic_energy": "O 83%", "motion": "stretches Ru–O"}, {"frequency_cm-1": 617, "symmetry": "Bu (⊥ b)", "relative_intensity": 19, "raman_active": false, "kinetic_energy": "O 95%", "motion": "stretches Ru–O and Fe–O"}, {"frequency_cm-1": 619, "symmetry": "Au (∥ b)", "relative_intensity": 2, "raman_active": false, "kinetic_energy": "O 95%", "motion": "stretches Ru–O"}, {"frequency_cm-1": 626, "symmetry": "Bg", "relative_intensity": null, "raman_active": true, "kinetic_energy": "O 100%", "motion": "stretches Fe–O and Ru–O"}, {"frequency_cm-1": 668, "symmetry": "Ag", "relative_intensity": null, "raman_active": true, "kinetic_energy": "O 100%", "motion": "stretches Ru–O"}, {"frequency_cm-1": 675, "symmetry": "Ag", "relative_intensity": null, "raman_active": true, "kinetic_energy": "O 100%", "motion": "stretches Ru–O"}, {"frequency_cm-1": 757, "symmetry": "Bg", "relative_intensity": null, "raman_active": true, "kinetic_energy": "O 100%", "motion": "stretches Ru–O"}]}, "structure": {"cell": {"a": 5.486, "b": 4.571, "c": 5.484, "beta": 113.27}, "sites": [["Fe", "2a", 0, 0, 0], ["Ru", "2d", 0.5, 0, 0.5], ["O", "4e", 0.1616, 0.1924, 0.3592], ["O", "4e", 0.3539, 0.7064, 0.6623]], "relaxed_in": "r²SCAN+U (U = 2.5 eV on Fe)", "starting_structure": "a calculated one from the Alexandria database"}, "ground_state": {"method": "r²SCAN+U", "program": "dft", "energy_above_hull_meV_per_atom": 0, "magnetic_order": "antiferromagnetic"}, "notes_on_the_results": {"notes": ["The second strongest line, at 559 cm⁻¹, is 86% as strong as the strongest, so a small error could make them change places.", "The Born charges, as means over directions and each element's atoms, are 4.54 for Fe, 8.23 for Ru and −3.19 for O. A line's dipole needn't follow from the mean Born charges, since their principal values run from 1.83 to 6.68 for Fe and from −6.01 to −1.11 for O.", "The remaining notes are on the crystal's structure and ground state.", "The crystal has moments on Ru, which has no U, and in our tests on such compounds the gap in r²SCAN+U was typically a third of HSE06's.", "The ground state leaves out spin–orbit coupling, which is strong on Ru, and can change or remove the moments, and with them the order and any gap."]}, "run_times": {"this_property": ["r²SCAN+U finite-difference Γ-point phonons with their ground state (12 atoms, 288 k-points, spin-polarised): 7.3 min on 16 vCPUs (AMD EPYC).", "r²SCAN+U single point with Berry-phase polarisation, 19 runs (12 atoms, 392 k-points, spin-polarised): 20 to 30 s each on 16 vCPUs (AMD EPYC), summing to 8.6 min.", "HSE06 single point, with its SCF unconverged (12 atoms, 64 k-points, spin-polarised): 74 s on 16 vCPUs (AMD EPYC).", "HSE06 single point (12 atoms, 64 k-points, spin-polarised): 3.8 min on 16 vCPUs (AMD EPYC).", "HSE06 DFPT permittivity and Born charges with their ground state (12 atoms, 64 k-points, further k-points of its own for the field's response, spin-polarised): 7.9 min on 32 vCPUs (AMD EPYC).", "Together these used 9.8 vCPU-hours."]}}